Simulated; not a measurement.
{"material": "amorphous SiO₂/largely crystalline HfO₂ with an oxide layer of 75% Sc and 25% Sm", "family": "dipole layers between amorphous silica and largely crystalline hafnia", "design": {"dopant": "Sm", "codopant": "Sc", "share": 75}, "added_cations_1e14_per_cm2": {"Sc": 5.44, "Sm": 1.81}, "method": "Learned potentials made this structure. NEP89 quenched the two films, and PET-MAD relaxed them, and then, with every mass set to 25 u, melted the middle of the stack at 5000 K, held it at 3200 K for 4.5 ps, cooled it to 1400 K in 9 ps and then to 100 K, and relaxed it. r²SCAN in our DFT code at 500 eV (PAW, Γ point, dipole correction) then relaxed it for up to 12 steps, towards 0.12 eV/Å. Atoms tagged 0 stayed where the potentials put them, and those tagged 2 moved as one body. The undoped stacks' and crystalline oxides' values were calculated beforehand in our DFT code, with the same PAW files. A threshold shift is the vacuum step of a blank, which is the same stack with a layer of HfO₂, less this stack's. The learned potential is poor for open 4f shells, so it melted Y in place of Sm, and only the DFT relaxation tells the two apart. There Sm is trivalent, with its 4f electrons held in the core, so their levels are left out of the gap.", "check_against_measurements": "This method missed its check: for six elements, differences between mean shifts were 0.32 V off, where 0.25 was allowed and predicting no change gives 0.44. That supports a large change's direction, and not its size. The other quantities are unchecked. Measured with Sc alone, in other stacks: −0.05 V for a whole film of its oxide, with fixed charge taken out (Adachi et al., ECS Transactions 11(4), 157, 2007). No measured shift was compared for Sm.", "limits": "There is no silicon channel, gate metal or fixed charge, and the layer was put at the interface by hand. The potentials have no explicit long-range electrostatics. PET-MAD's energies favour large dipoles more than r²SCAN's do, so it probably exaggerates differences between layers. The slab's free faces can set its gap. The melt's height is fixed by an assumed volume for each oxide, which the added thickness mostly repeats.", "note": "This is one small glass. Its step scatters from glass to glass by 0.6 to 1.2 V, depending on the layer, so only the mean of many is a prediction. A state's shares are as our DFT code divides it among the atoms, and another division would give other shares.", "caution": "Some of these results are doubtful; see the notes after them.", "zero_of_the_shifts": "The blank only adds HfO₂ to HfO₂, which should shift nothing, yet its vacuum step lies 0.26 ± 0.05 V from that of the stack with no layer, for an unknown cause. So the zero of these shifts is unsure by about that much, and those from the blank were mostly more negative than the measured ones. This layer's mean shift is negative from the blank and positive from the stack with no layer, so the calculation doesn't show which way it moves a threshold.", "threshold_shift_of_all_cells_V": {"mean": -0.193, "standard_error": 0.064, "cells": 128, "mean_from_the_stack_with_no_layer": 0.072}, "r2SCAN": {"vacuum_step_hafnia_less_silica_eV": -1.085, "slab_gap_eV": 4.257, "highest_filled_state_shares": {"O": 0.95, "Si": 0.0, "Hf": 0.05, "Sc": 0.0, "Sm": 0.0}, "lowest_empty_state_shares": {"O": 0.29, "Si": 0.01, "Hf": 0.26, "Sc": 0.44, "Sm": 0.01}, "threshold_shift_V": -0.416, "largest_force_left_eV_per_angstrom": 0.074, "dopants": {"Sc": {"effective_coordination_number": 4.82, "oxygen_bond_angstrom": 2.073, "share_of_its_oxygens_on_Si": 0.5, "share_of_its_oxygens_on_Hf": 0.58}, "Sm": {"effective_coordination_number": 5.22, "oxygen_bond_angstrom": 2.323, "share_of_its_oxygens_on_Si": 0.36, "share_of_its_oxygens_on_Hf": 0.64}}, "Si_O_Si_bridges": 39, "oxygens_on_one_Si": 18, "O_O_bonds": 0}, "structure_from_the_learned_potentials": {"cell_angstrom": [10.5, 10.5, 29.0], "elements": "O Si O O O O Si O O O Si O O O Si O O Si O Si O Si O O O Si O Si Si O Si Si O O O O Si O O O O O Si O O O O O Si Si Si Si O O O O O O O O Si O O Si Si Si O O Si O Si O O Hf O Hf Hf Hf Hf O Hf O Hf Hf O O Hf O Hf O Hf O Hf O O Hf O O O Hf O Hf O O O O O O O O O O Hf O O O O O O O O O O O Hf Hf Hf O Hf O O Hf O O O O Hf O Hf O Hf O O O Sc Sc O O O Sm O Sc O O O Sm O Sc O O O Sc Sc O", "tags": "01010000100110100100010101110100001000111101111011010101101111101001001111221122122112121211222211111221222112212122211112221221111212111222212111111111111111111111", "positions_angstrom": [[2.121, 7.28, 5.29], [6.718, 9.306, 9.776], [10.264, 1.556, 8.025], [8.491, 4.274, 17.34], [2.691, 8.242, 7.779], [8.355, 8.876, 6.844], [4.831, 10.38, 6.174], [0.05, 10.174, 6.064], [7.545, 0.242, 12.384], [6.27, 8.581, 8.412], [0.687, 0.964, 6.801], [2.786, 9.198, 11.171], [1.269, 2.276, 10.019], [10.127, 7.461, 5.661], [2.763, 7.619, 10.899], [0.096, 8.623, 8.077], [5.405, 4.219, 6.44], [4.934, 5.831, 10.206], [1.073, 3.748, 7.63], [0.381, 2.865, 8.784], [3.674, 9.359, 5.595], [9.074, 3.565, 11.025], [3.021, 3.514, 5.767], [7.454, 8.235, 10.766], [0.8, 4.905, 5.306], [3.313, 5.282, 12.516], [5.551, 8.121, 12.72], [4.294, 5.911, 18.758], [0.868, 6.426, 5.874], [4.133, 7.231, 10.115], [1.425, 3.586, 6.054], [3.498, 0.993, 8.396], [4.831, 1.484, 5.7], [4.603, 10.494, 7.766], [7.721, 0.067, 9.712], [6.742, 6.724, 6.683], [9.913, 8.779, 6.615], [4.023, 2.496, 7.998], [3.424, 0.882, 9.974], [4.57, 5.42, 13.562], [9.488, 8.974, 14.311], [8.658, 4.77, 11.966], [6.857, 8.356, 6.926], [3.988, 4.801, 11.047], [2.732, 6.813, 12.279], [9.719, 3.762, 9.538], [6.241, 5.997, 11.238], [1.055, 6.288, 7.492], [2.511, 8.786, 16.33], [6.779, 7.394, 11.948], [1.317, 7.613, 8.382], [9.14, 7.41, 14.171], [0.813, 2.128, 5.652], [7.804, 6.994, 13.18], [2.126, 0.716, 7.544], [4.321, 0.364, 12.46], [10.33, 2.989, 12.002], [6.137, 9.443, 5.93], [7.941, 2.406, 10.956], [1.486, 7.294, 9.946], [3.963, 10.289, 11.015], [9.913, 0.654, 11.079], [6.476, 5.848, 15.433], [5.452, 5.758, 7.053], [8.28, 0.792, 11.076], [3.242, 7.932, 6.262], [4.287, 6.706, 6.446], [5.352, 9.744, 10.467], [4.372, 2.923, 6.455], [5.309, 5.519, 8.66], [0.659, 1.656, 11.419], [8.878, 6.913, 15.701], [7.682, 4.366, 20.014], [9.561, 8.165, 19.556], [2.519, 3.407, 21.689], [4.269, 4.822, 22.175], [6.409, 8.265, 19.728], [9.504, 4.1, 19.206], [4.269, 10.069, 22.188], [6.023, 5.934, 21.894], [5.962, 3.569, 19.338], [9.518, 3.404, 21.693], [0.769, 4.819, 22.175], [3.68, 0.76, 18.775], [0.784, 4.271, 15.315], [2.519, 0.682, 21.892], [0.034, 0.703, 18.672], [4.268, 8.695, 23.66], [1.561, 2.833, 16.344], [7.765, 3.446, 23.648], [4.824, 2.136, 16.061], [4.428, 2.289, 19.77], [9.52, 2.153, 23.277], [2.518, 8.655, 21.705], [4.265, 3.45, 23.646], [0.77, 10.067, 22.188], [7.863, 7.128, 20.124], [0.644, 9.802, 20.05], [3.321, 2.784, 17.493], [0.061, 4.568, 13.506], [4.958, 0.587, 14.849], [7.771, 4.819, 22.178], [0.768, 6.253, 23.706], [7.756, 9.721, 19.925], [4.27, 1.01, 23.705], [6.016, 3.409, 21.691], [6.016, 8.657, 21.705], [0.511, 1.152, 16.703], [0.799, 4.614, 20.131], [0.77, 1.009, 23.707], [0.772, 3.448, 23.646], [1.79, 1.645, 19.226], [2.519, 7.4, 23.284], [6.861, 7.965, 17.738], [7.774, 6.253, 23.708], [9.519, 0.676, 21.897], [6.021, 0.682, 21.894], [0.863, 3.933, 17.909], [0.988, 7.355, 19.293], [5.054, 0.509, 17.395], [8.75, 3.794, 14.47], [9.52, 5.932, 21.89], [9.517, 8.653, 21.703], [4.269, 6.254, 23.704], [7.644, 6.181, 17.044], [7.768, 10.067, 22.19], [6.019, 2.157, 23.275], [9.471, 6.32, 18.343], [2.42, 3.601, 19.403], [6.433, 8.845, 14.996], [9.31, 2.148, 19.009], [2.52, 2.158, 23.274], [4.217, 9.877, 20.06], [2.518, 5.934, 21.89], [5.72, 5.375, 18.174], [4.217, 4.763, 19.99], [7.957, 2.803, 16.042], [7.769, 1.008, 23.71], [9.521, 7.4, 23.284], [0.769, 8.695, 23.66], [6.021, 7.402, 23.286], [2.882, 5.557, 18.072], [7.764, 8.694, 23.662], [8.349, 0.872, 16.025], [6.035, 10.086, 13.425], [0.891, 6.226, 17.623], [1.131, 7.9, 16.46], [3.789, 7.935, 15.895], [2.631, 9.552, 17.824], [6.883, 9.921, 16.712], [2.0, 4.44, 12.87], [2.962, 0.684, 13.921], [6.341, 2.726, 17.555], [10.318, 6.501, 13.558], [4.376, 7.392, 19.359], [6.89, 4.653, 13.526], [9.649, 9.472, 17.85], [10.377, 9.729, 15.863], [2.005, 9.906, 15.229], [3.031, 2.349, 15.015], [1.64, 1.127, 12.529], [5.202, 7.242, 14.694], [2.531, 8.498, 19.676], [6.264, 3.015, 14.944]]}, "structure_after_r2SCAN": {"cell_angstrom": [10.5, 10.5, 29.0], "elements": "O Si O O O O Si O O O Si O O O Si O O Si O Si O Si O O O Si O Si Si O Si Si O O O O Si O O O O O Si O O O O O Si Si Si Si O O O O O O O O Si O O Si Si Si O O Si O Si O O Hf O Hf Hf Hf Hf O Hf O Hf Hf O O Hf O Hf O Hf O Hf O O Hf O O O Hf O Hf O O O O O O O O O O Hf O O O O O O O O O O O Hf Hf Hf O Hf O O Hf O O O O Hf O Hf O Hf O O O Sc Sc O O O Sm O Sc O O O Sm O Sc O O O Sc Sc O", "tags": "01010000100110100100010101110100001000111101111011010101101111101001001111221122122112121211222211111221222112212122211112221221111212111222212111111111111111111111", "positions_angstrom": [[2.121, 7.28, 5.29], [6.7, 9.316, 9.773], [10.264, 1.556, 8.025], [8.427, 4.248, 17.286], [2.691, 8.242, 7.779], [8.355, 8.876, 6.844], [4.831, 10.38, 6.174], [0.05, 10.174, 6.064], [7.505, 0.27, 12.364], [6.27, 8.581, 8.412], [0.687, 0.964, 6.801], [2.77, 9.214, 11.166], [1.259, 2.279, 10.021], [10.127, 7.461, 5.661], [2.737, 7.637, 10.895], [0.096, 8.623, 8.077], [5.405, 4.219, 6.44], [4.898, 5.842, 10.193], [1.073, 3.748, 7.63], [0.381, 2.865, 8.784], [3.674, 9.359, 5.595], [9.054, 3.573, 10.982], [3.021, 3.514, 5.767], [7.442, 8.254, 10.764], [0.8, 4.905, 5.306], [3.249, 5.293, 12.492], [5.528, 8.142, 12.714], [4.196, 5.877, 18.7], [0.868, 6.426, 5.874], [4.099, 7.24, 10.104], [1.425, 3.586, 6.054], [3.498, 0.993, 8.396], [4.831, 1.484, 5.7], [4.603, 10.494, 7.766], [7.676, 0.095, 9.69], [6.742, 6.724, 6.683], [9.913, 8.779, 6.615], [4.023, 2.496, 7.998], [3.428, 0.898, 9.974], [4.481, 5.434, 13.553], [9.454, 8.959, 14.245], [8.668, 4.811, 11.884], [6.857, 8.356, 6.926], [3.948, 4.815, 11.03], [2.686, 6.829, 12.271], [9.705, 3.757, 9.505], [6.203, 6.021, 11.221], [1.055, 6.288, 7.492], [2.457, 8.738, 16.309], [6.749, 7.415, 11.936], [1.317, 7.613, 8.382], [9.096, 7.396, 14.135], [0.813, 2.128, 5.652], [7.764, 6.995, 13.158], [2.126, 0.716, 7.544], [4.325, 0.365, 12.453], [10.28, 2.966, 11.977], [6.137, 9.443, 5.93], [7.903, 2.431, 10.938], [1.463, 7.297, 9.947], [3.955, 10.297, 11.01], [9.869, 0.657, 11.038], [6.43, 5.814, 15.379], [5.452, 5.758, 7.053], [8.24, 0.813, 11.056], [3.242, 7.932, 6.262], [4.287, 6.706, 6.446], [5.323, 9.723, 10.451], [4.372, 2.923, 6.455], [5.309, 5.519, 8.66], [0.621, 1.641, 11.398], [8.833, 6.913, 15.668], [7.581, 4.341, 19.955], [9.459, 8.14, 19.512], [2.414, 3.401, 21.639], [4.164, 4.815, 22.125], [6.318, 8.161, 19.714], [9.409, 4.057, 19.163], [4.164, 10.062, 22.138], [5.918, 5.927, 21.845], [5.867, 3.54, 19.283], [9.413, 3.398, 21.643], [0.664, 4.813, 22.125], [3.569, 0.741, 18.758], [0.704, 4.196, 15.246], [2.414, 0.675, 21.842], [-0.05, 0.668, 18.601], [4.163, 8.689, 23.61], [1.485, 2.799, 16.315], [7.66, 3.44, 23.598], [4.739, 2.12, 16.043], [4.324, 2.279, 19.722], [9.415, 2.147, 23.227], [2.413, 8.649, 21.655], [4.16, 3.443, 23.596], [0.665, 10.061, 22.138], [7.794, 7.085, 20.149], [0.537, 9.788, 19.996], [3.236, 2.822, 17.449], [0.003, 4.556, 13.455], [4.882, 0.554, 14.85], [7.666, 4.813, 22.128], [0.664, 6.247, 23.656], [7.628, 9.668, 19.827], [4.164, 1.004, 23.655], [5.911, 3.403, 21.641], [5.912, 8.65, 21.655], [0.47, 1.092, 16.653], [0.695, 4.594, 20.079], [0.665, 1.003, 23.657], [0.667, 3.442, 23.596], [1.685, 1.649, 19.15], [2.414, 7.394, 23.234], [6.803, 7.866, 17.737], [7.67, 6.247, 23.659], [9.414, 0.67, 21.847], [5.916, 0.676, 21.845], [0.754, 3.933, 17.846], [0.886, 7.341, 19.258], [4.93, 0.52, 17.381], [8.69, 3.78, 14.4], [9.415, 5.925, 21.841], [9.412, 8.647, 21.654], [4.164, 6.248, 23.654], [7.59, 6.146, 16.984], [7.663, 10.061, 22.14], [5.914, 2.151, 23.226], [9.372, 6.305, 18.316], [2.324, 3.599, 19.353], [6.404, 8.843, 15.02], [9.227, 2.106, 18.948], [2.415, 2.152, 23.224], [4.094, 9.859, 20.026], [2.413, 5.927, 21.84], [5.616, 5.329, 18.112], [4.122, 4.751, 19.943], [7.888, 2.809, 15.966], [7.664, 1.002, 23.66], [9.416, 7.393, 23.234], [0.664, 8.688, 23.61], [5.916, 7.396, 23.236], [2.773, 5.539, 18.036], [7.659, 8.687, 23.612], [8.321, 0.905, 15.937], [6.027, 10.091, 13.465], [0.785, 6.185, 17.595], [1.075, 7.853, 16.432], [3.75, 7.894, 15.914], [2.537, 9.522, 17.79], [6.89, 9.943, 16.825], [1.942, 4.434, 12.81], [2.926, 0.633, 13.894], [6.286, 2.686, 17.508], [10.276, 6.483, 13.534], [4.282, 7.357, 19.309], [6.782, 4.594, 13.391], [9.533, 9.448, 17.78], [10.35, 9.669, 15.809], [1.966, 9.837, 15.185], [2.944, 2.287, 14.99], [1.598, 1.099, 12.502], [5.177, 7.238, 14.689], [2.437, 8.463, 19.634], [6.178, 2.958, 14.893]]}, "notes_on_the_results": {"known_limit": "Where our DFT code holds a lanthanide's 4f shell in the core, it uses pslibrary's PAW files with an added f projector. That projector was set by agreement with VASP, so a repeat in VASP isn't wholly independent. "}, "run_times": ["melt and quench of 2 cells with the learned potential PET-MAD, 64 runs (164 atoms): 2,531 to 5,647 s each on 4 vCPUs (AMD EPYC, Intel Xeon).", "r²SCAN relaxation in our DFT code, 128 runs (164 atoms): 131 to 772 s each on 16 vCPUs (AMD EPYC, Intel Xeon).", "HSE06 single point in our DFT code, 4 runs (164 atoms): 539 to 1,003 s each on 16 vCPUs (AMD EPYC, Intel Xeon)."]}